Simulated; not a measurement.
{"formula": "KTeO2Br", "space_group": "P2_1/m", "property": "band gap", "method": {"name": "HSE06, without phonons or spin–orbit coupling, but for the values that name the coupling", "program": "dft", "known_error": "In our tests on 150 semiconductors to which it gave 1 to 4 eV, HSE06 missed the measured gap by 0.3 eV on average, and was up to about 1 eV too narrow in ionic ones."}, "notes": ["HSE06's band edges were sought on its k-mesh, at points where the ground state's bands lie at or near their edges, and where its own levels pointed to a narrower gap. So a place that symmetry doesn't fix is usually taken from those bands, and is only rough.", "The change that spin–orbit coupling makes to the gap is from HSE06 made self-consistent with it.", "In our tests on 16 gaps under 4 eV, HSE06 with the coupling was 0.2 eV narrower than measured on average, and it can be 1 eV narrower in an ionic crystal.", "Coordinates of k are in the reciprocal axes of the conventional cell."], "structure": {"cell": {"a": 7.172, "b": 4.147, "c": 7.912, "beta": 99.08}, "sites": [["K", "2e", 0.207, 0.25, 0.4183], ["Te", "2e", 0.1532, 0.25, 0.9184], ["Br", "2e", 0.5221, 0.25, 0.7591], ["O", "2e", 0.0279, 0.25, 0.701], ["O", "2e", 0.933, 0.25, 0.0537]], "relaxed_in": "r²SCAN", "starting_structure": "a calculated one from the Alexandria database"}, "values": {"band_gap_eV": 3.55, "gap_type": "indirect", "valence_top_at": "Γ", "conduction_bottom_at": "near k = (0.01, 0.36, −0.46)", "least_direct_gap_eV": 3.83, "least_direct_gap_at": "near k = (0.05, 0.35, −0.04)", "band_gap_with_spin_orbit_eV": 3.39, "least_direct_gap_with_spin_orbit_eV": 3.71}, "ground_state": {"method": "r²SCAN", "program": "dft", "energy_above_hull_meV_per_atom": 82, "band_gap_eV": 2.9, "band_gap_with_spin_orbit_eV": 2.76, "magnetic_order": "none"}, "run_times": {"this_property": ["HSE06 single point with band energies, 2 runs (10 atoms): 16 s (18 k-points, bands at 3 k-points) and 44 s (50 k-points, bands at 10 k-points) on 16 vCPUs (Intel Xeon).", "HSE06+SOC single point with band energies (10 atoms, 18 k-points, bands at 3 k-points): 73 s on 16 vCPUs (Intel Xeon).", "Together these used 35 vCPU-minutes."]}}